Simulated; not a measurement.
{"material": "amorphous SiO₂/largely crystalline HfO₂ with an oxide layer of 75% Ta and 25% B", "family": "dipole layers between amorphous silica and largely crystalline hafnia", "design": {"dopant": "Ta", "codopant": "B", "share": 25}, "added_cations_1e14_per_cm2": {"B": 1.81, "Ta": 5.44}, "method": "Learned potentials made this structure. NEP89 quenched the two films, and PET-MAD relaxed them, and then, with every mass set to 25 u, melted the middle of the stack at 5000 K, held it at 3200 K for 4.5 ps, cooled it to 1400 K in 9 ps and then to 100 K, and relaxed it. r²SCAN at 500 eV (PAW, Γ point, dipole correction) then relaxed it for up to 12 steps, towards 0.12 eV/Å. Atoms tagged 0 stayed where the potentials put them, and those tagged 2 moved as one body. The undoped stacks' and crystalline oxides' values were calculated beforehand in the DFT code, with the same PAW files. A threshold shift is the vacuum step of a blank, which is the same stack with a layer of HfO₂, less this stack's.", "check_against_measurements": "This method missed its check: for six elements, differences between mean shifts were 0.32 V off, where 0.25 was allowed and predicting no change gives 0.44. That supports a large change's direction, and not its size. The other quantities are unchecked.", "limits": "There is no silicon channel, gate metal or fixed charge, and the layer was put at the interface by hand. The potentials have no explicit long-range electrostatics. PET-MAD's energies favour large dipoles more than r²SCAN's do, so it probably exaggerates differences between layers. The slab's free faces can set its gap. The melt's height is fixed by an assumed volume for each oxide, which the added thickness mostly repeats.", "note": "This is one small glass. Its step scatters from glass to glass by 0.6 to 1.2 V, depending on the layer, so only the mean of many is a prediction. A state's shares are as the DFT code divides it among the atoms, and another division would give other shares.", "zero_of_the_shifts": "The blank only adds HfO₂ to HfO₂, which should shift nothing, yet its vacuum step lies 0.26 ± 0.05 V from that of the stack with no layer, for an unknown cause. So the zero of these shifts is unsure by about that much, and those from the blank were mostly more negative than the measured ones. This layer's mean shift is negative from the blank and positive from the stack with no layer, so the calculation doesn't show which way it moves a threshold.", "threshold_shift_of_all_cells_V": {"mean": -0.189, "standard_error": 0.071, "cells": 127, "mean_from_the_stack_with_no_layer": 0.075}, "r2SCAN": {"vacuum_step_hafnia_less_silica_eV": -0.532, "slab_gap_eV": 2.914, "highest_filled_state_shares": {"O": 0.94, "Si": 0.0, "Hf": 0.06, "B": 0.0, "Ta": 0.0}, "lowest_empty_state_shares": {"O": 0.33, "Si": 0.01, "Hf": 0.04, "B": 0.0, "Ta": 0.62}, "threshold_shift_V": -1.112, "largest_force_left_eV_per_angstrom": 0.066, "dopants": {"B": {"effective_coordination_number": 2.99, "oxygen_bond_angstrom": 1.369, "share_of_its_oxygens_on_Si": 0.17, "share_of_its_oxygens_on_Hf": 0.5}, "Ta": {"effective_coordination_number": 4.89, "oxygen_bond_angstrom": 1.938, "share_of_its_oxygens_on_Si": 0.39, "share_of_its_oxygens_on_Hf": 0.5}}, "Si_O_Si_bridges": 41, "oxygens_on_one_Si": 14, "O_O_bonds": 0}, "structure_from_the_learned_potentials": {"cell_angstrom": [10.5, 10.5, 29.0], "elements": "O O O O O O Si Si Si O O O Si O Si Si Si Si O O O O O Si O O O Si O O Si O O O Si O O O Si O O Si O O O O O Si Si O Si O O O O O Si O O Si O Si O Si Si Si O O Si O O O O Hf Hf O Hf Hf O O Hf O O O Hf O O O O O O O Hf O Hf O O O O O Hf Hf O O O Hf Hf Hf O Hf O Hf O O O Hf O Hf O O O O O Hf O O O O O Hf O O Hf O Hf O O O Hf O O Hf Hf O O O B O O O O O O O Ta O O O O Ta B O Ta O Ta O Ta O O Ta", "tags": "11001100000011010001100001110101101101101100000100001011100001010101011112222112122221212122212121222122211211112112121221211112221211111111221211111111111111111111111111", "positions_angstrom": [[2.492, 6.447, 12.719], [3.435, 7.53, 10.349], [2.245, 6.961, 5.843], [9.739, 0.756, 5.056], [9.797, 3.581, 9.605], [6.872, 10.251, 10.184], [4.377, 3.445, 6.624], [8.325, 4.834, 6.404], [2.793, 5.748, 6.771], [3.972, 4.904, 5.992], [1.731, 2.239, 8.694], [9.006, 8.667, 5.384], [7.653, 10.175, 11.602], [7.217, 8.818, 12.392], [6.05, 4.673, 8.632], [8.719, 4.569, 10.356], [5.438, 9.182, 6.46], [8.047, 7.608, 6.181], [8.058, 1.578, 6.827], [0.049, 1.378, 14.116], [2.903, 9.149, 12.159], [2.16, 9.079, 7.593], [0.265, 2.458, 6.633], [9.608, 6.411, 8.415], [4.755, 3.789, 8.184], [7.166, 4.231, 9.813], [3.308, 1.264, 12.686], [0.02, 10.323, 10.725], [3.973, 8.956, 5.785], [5.766, 3.26, 12.537], [6.451, 1.424, 6.704], [8.024, 3.332, 14.012], [7.548, 1.124, 12.387], [10.213, 9.863, 7.263], [3.272, 7.595, 11.961], [1.05, 2.848, 11.28], [1.187, 9.284, 5.186], [5.643, 6.203, 9.021], [10.267, 0.109, 15.164], [9.506, 5.06, 7.517], [9.209, 6.064, 9.92], [3.894, 10.408, 11.886], [5.422, 9.258, 8.103], [1.712, 4.614, 7.243], [3.032, 2.526, 6.51], [6.487, 8.022, 6.054], [5.645, 2.652, 5.992], [4.109, 6.335, 9.518], [9.346, 2.083, 5.966], [3.34, 6.514, 8.083], [2.411, 8.58, 6.057], [6.914, 4.845, 7.251], [6.018, 8.217, 14.689], [8.411, 7.38, 7.79], [10.154, 1.106, 9.821], [0.726, 9.27, 9.769], [0.463, 2.486, 9.788], [0.404, 7.352, 8.186], [8.251, 6.157, 5.467], [1.647, 2.975, 7.265], [6.047, 0.08, 5.901], [5.845, 8.584, 13.179], [5.942, 1.275, 8.237], [6.972, 2.302, 13.368], [10.173, 9.781, 5.642], [5.604, 10.478, 9.205], [8.738, 3.546, 5.483], [4.351, 0.148, 10.323], [0.667, 8.96, 8.207], [4.296, 5.21, 10.8], [5.128, 10.007, 12.844], [1.196, 10.077, 15.7], [1.778, 6.662, 19.854], [1.977, 4.335, 22.412], [8.974, 4.329, 22.418], [0.226, 0.194, 22.12], [0.231, 6.919, 23.513], [5.547, 0.103, 18.609], [5.162, 9.383, 20.138], [7.229, 5.444, 22.133], [8.904, 0.037, 18.245], [7.229, 0.195, 22.127], [5.48, 5.775, 23.944], [0.21, 2.915, 21.929], [3.727, 1.666, 23.513], [9.604, 9.376, 14.288], [1.976, 0.526, 23.93], [8.859, 5.227, 15.959], [5.474, 2.963, 23.897], [0.033, 4.147, 18.273], [1.986, 8.219, 23.876], [3.745, 8.168, 21.925], [0.222, 1.667, 23.512], [2.018, 4.074, 20.2], [3.736, 6.921, 23.512], [2.216, 5.0, 16.237], [8.981, 8.216, 23.89], [1.772, 1.54, 19.902], [1.982, 5.779, 23.936], [1.969, 2.965, 23.879], [5.481, 9.58, 22.408], [0.34, 8.067, 19.824], [8.977, 0.521, 23.938], [3.73, 0.195, 22.118], [5.486, 8.217, 23.888], [7.256, 2.791, 19.759], [4.194, 2.656, 14.164], [5.48, 4.33, 22.421], [2.025, 9.145, 20.354], [3.503, 2.419, 19.901], [7.554, 4.243, 18.266], [7.594, 7.837, 19.837], [5.472, 0.52, 23.936], [9.289, 1.51, 19.499], [5.636, 4.136, 20.115], [7.225, 1.667, 23.52], [7.154, 1.274, 18.277], [8.976, 9.58, 22.411], [5.266, 9.373, 16.981], [8.984, 5.773, 23.942], [3.735, 2.916, 21.932], [0.364, 6.611, 17.614], [3.733, 5.443, 22.128], [1.352, 8.393, 16.759], [5.745, 6.96, 19.869], [5.412, 1.614, 20.067], [3.807, 5.93, 18.702], [8.968, 2.964, 23.896], [7.223, 2.914, 21.935], [1.979, 9.584, 22.405], [9.231, 6.678, 19.702], [0.227, 5.441, 22.127], [3.58, 7.815, 19.754], [0.022, 9.202, 18.133], [0.216, 2.83, 19.891], [3.86, 1.168, 18.05], [3.304, 3.393, 18.06], [7.319, 9.184, 18.308], [5.782, 5.51, 18.535], [8.94, 3.889, 20.418], [0.225, 8.166, 21.927], [7.233, 6.92, 23.519], [1.975, 5.213, 18.353], [7.235, 8.165, 21.93], [8.337, 8.239, 15.917], [4.19, 4.782, 14.02], [3.59, 2.275, 17.293], [9.009, 9.316, 20.275], [6.872, 5.683, 13.129], [5.456, 6.464, 16.699], [2.87, 8.358, 17.921], [2.21, 3.268, 13.801], [3.669, 2.297, 15.955], [1.042, 0.264, 11.873], [1.944, 5.531, 14.499], [5.943, 1.726, 14.461], [1.562, 7.233, 15.088], [7.521, 6.736, 17.969], [8.973, 7.069, 13.952], [8.813, 5.154, 13.848], [8.952, 8.23, 14.701], [9.346, 0.596, 16.391], [6.46, 8.02, 16.562], [0.204, 4.953, 14.002], [1.346, 1.881, 12.858], [8.909, 4.591, 11.949], [5.259, 5.146, 12.512], [4.878, 7.365, 12.511], [9.174, 9.772, 11.335], [9.131, 5.47, 17.77]]}, "structure_after_r2SCAN": {"cell_angstrom": [10.5, 10.5, 29.0], "elements": "O O O O O O Si Si Si O O O Si O Si Si Si Si O O O O O Si O O O Si O O Si O O O Si O O O Si O O Si O O O O O Si Si O Si O O O O O Si O O Si O Si O Si Si Si O O Si O O O O Hf Hf O Hf Hf O O Hf O O O Hf O O O O O O O Hf O Hf O O O O O Hf Hf O O O Hf Hf Hf O Hf O Hf O O O Hf O Hf O O O O O Hf O O O O O Hf O O Hf O Hf O O O Hf O O Hf Hf O O O B O O O O O O O Ta O O O O Ta B O Ta O Ta O Ta O O Ta", "tags": "11001100000011010001100001110101101101101100000100001011100001010101011112222112122221212122212121222122211211112112121221211112221211111111221211111111111111111111111111", "positions_angstrom": [[2.478, 6.326, 12.576], [3.445, 7.536, 10.288], [2.245, 6.961, 5.843], [9.739, 0.756, 5.056], [9.747, 3.527, 9.522], [6.879, 10.243, 10.127], [4.377, 3.445, 6.624], [8.325, 4.834, 6.404], [2.793, 5.748, 6.771], [3.972, 4.904, 5.992], [1.731, 2.239, 8.694], [9.006, 8.667, 5.384], [7.635, 10.119, 11.547], [7.185, 8.725, 12.252], [6.05, 4.673, 8.632], [8.707, 4.523, 10.317], [5.438, 9.182, 6.46], [8.047, 7.608, 6.181], [8.058, 1.578, 6.827], [0.032, 1.269, 14.061], [2.869, 9.072, 12.149], [2.16, 9.079, 7.593], [0.265, 2.458, 6.633], [9.608, 6.411, 8.415], [4.755, 3.789, 8.184], [7.144, 4.213, 9.797], [3.274, 1.193, 12.628], [0.001, 10.298, 10.684], [3.973, 8.956, 5.785], [5.733, 3.173, 12.43], [6.451, 1.424, 6.704], [7.978, 3.233, 13.951], [7.5, 1.039, 12.354], [10.213, 9.863, 7.263], [3.241, 7.528, 11.891], [0.953, 2.809, 11.252], [1.187, 9.284, 5.186], [5.664, 6.217, 8.994], [10.24, -0.028, 15.079], [9.506, 5.06, 7.517], [9.213, 6.026, 9.91], [3.858, 10.331, 11.854], [5.422, 9.258, 8.103], [1.712, 4.614, 7.243], [3.032, 2.526, 6.51], [6.487, 8.022, 6.054], [5.645, 2.652, 5.992], [4.128, 6.325, 9.492], [9.346, 2.083, 5.966], [3.34, 6.514, 8.083], [2.411, 8.58, 6.057], [6.914, 4.845, 7.251], [6.032, 8.023, 14.518], [8.411, 7.38, 7.79], [10.14, 1.056, 9.745], [0.721, 9.228, 9.766], [0.42, 2.454, 9.748], [0.404, 7.352, 8.186], [8.251, 6.157, 5.467], [1.647, 2.975, 7.265], [6.047, 0.08, 5.901], [5.826, 8.483, 13.048], [5.942, 1.275, 8.237], [6.92, 2.233, 13.302], [10.173, 9.781, 5.642], [5.592, 10.476, 9.193], [8.738, 3.546, 5.483], [4.335, 0.111, 10.301], [0.667, 8.96, 8.207], [4.269, 5.158, 10.703], [5.105, 9.92, 12.791], [1.155, 9.893, 15.591], [1.666, 6.243, 19.706], [1.799, 3.898, 22.152], [8.796, 3.892, 22.158], [0.047, -0.243, 21.861], [0.052, 6.482, 23.254], [5.374, -0.285, 18.4], [5.014, 8.961, 19.913], [7.05, 5.007, 21.874], [8.733, -0.35, 18.021], [7.05, -0.242, 21.868], [5.301, 5.338, 23.685], [0.031, 2.479, 21.67], [3.548, 1.229, 23.253], [9.53, 9.267, 14.204], [1.797, 0.089, 23.671], [8.775, 5.058, 15.825], [5.296, 2.526, 23.638], [-0.101, 3.766, 18.032], [1.807, 7.782, 23.617], [3.566, 7.731, 21.665], [0.043, 1.23, 23.253], [1.844, 3.65, 19.958], [3.557, 6.484, 23.253], [2.11, 4.768, 16.04], [8.803, 7.779, 23.631], [1.605, 1.124, 19.62], [1.803, 5.342, 23.677], [1.79, 2.528, 23.62], [5.302, 9.144, 22.149], [0.209, 7.647, 19.559], [8.799, 0.084, 23.678], [3.551, -0.242, 21.859], [5.307, 7.78, 23.628], [7.074, 2.385, 19.501], [4.153, 2.567, 14.07], [5.302, 3.893, 22.161], [1.841, 8.739, 20.1], [3.328, 2.016, 19.652], [7.398, 3.868, 17.99], [7.407, 7.442, 19.608], [5.293, 0.084, 23.676], [9.1, 1.087, 19.307], [5.456, 3.719, 19.801], [7.046, 1.23, 23.26], [6.971, 0.89, 18.026], [8.798, 9.143, 22.151], [5.069, 8.993, 16.766], [8.805, 5.336, 23.682], [3.556, 2.479, 21.672], [0.275, 6.318, 17.529], [3.554, 5.006, 21.868], [1.254, 8.154, 16.584], [5.574, 6.535, 19.625], [5.241, 1.198, 19.847], [3.656, 5.565, 18.422], [8.789, 2.527, 23.636], [7.044, 2.477, 21.675], [1.8, 9.148, 22.145], [9.047, 6.232, 19.465], [0.048, 5.004, 21.868], [3.436, 7.396, 19.54], [-0.126, 8.875, 17.917], [0.053, 2.402, 19.639], [3.713, 0.801, 17.789], [3.105, 3.016, 17.815], [7.108, 8.822, 18.12], [5.607, 5.134, 18.25], [8.765, 3.501, 20.126], [0.046, 7.729, 21.668], [7.054, 6.484, 23.26], [1.815, 4.861, 18.154], [7.056, 7.728, 21.67], [8.242, 8.154, 15.85], [4.191, 4.69, 13.954], [3.392, 1.902, 17.052], [8.85, 8.874, 20.017], [6.83, 5.579, 13.066], [5.351, 6.123, 16.412], [2.75, 8.026, 17.738], [2.208, 3.251, 13.617], [3.431, 1.948, 15.708], [1.064, 0.226, 11.79], [1.889, 5.362, 14.33], [5.89, 1.672, 14.403], [1.472, 7.058, 14.902], [7.354, 6.389, 17.752], [8.909, 6.969, 13.897], [8.759, 5.057, 13.808], [8.87, 8.131, 14.638], [9.313, 0.448, 16.298], [6.335, 7.71, 16.381], [0.145, 4.814, 13.854], [1.302, 1.817, 12.804], [8.871, 4.474, 11.893], [5.228, 5.066, 12.435], [4.85, 7.28, 12.398], [9.167, 9.756, 11.313], [8.975, 5.087, 17.7]]}, "run_times": ["melt and quench of 2 cells with the learned potential PET-MAD, 64 runs (170 atoms): 2,229 to 7,857 s each on 4 vCPUs (AMD EPYC, Intel Xeon).", "r²SCAN relaxation, 128 runs (170 atoms): 117 to 1,176 s each on 16 vCPUs (AMD EPYC, Intel Xeon).", "HSE06 single point, 4 runs (170 atoms): 427 to 1,407 s each on 16 vCPUs (AMD EPYC, Intel Xeon)."]}